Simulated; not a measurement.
{"formula": "Cs4AtCl3", "space_group": "Cmmm", "property": "band gap", "method": {"name": "HSE06, without phonons or spin–orbit coupling, but for the values that name the coupling", "program": "dft", "known_error": "We have no test against measurement on compounds of At, and in our tests on ten ionic halides to which it gave 4 to 6 eV, HSE06 was 1.1 to 2.6 eV narrower than the measured band gap."}, "notes": ["The change that spin–orbit coupling makes to the gap is from HSE06 made self-consistent with it.", "The remaining notes are on the crystal's structure and ground state.", "Nearly all the compounds of At from which the hull is built are copies of like elements' compounds, so a missing competing phase is likelier than usual.", "Spin–orbit coupling, left out unless a result names it, is strong in At. In our r²SCAN tests it raised four astatides' formation energies by 0.2 eV per At atom, lowered KAtF₄'s by as much, and narrowed the astatides' gaps by up to 0.9 eV."], "structure": {"cell": {"a": 10.121, "b": 14.341, "c": 5.07}, "sites": [["Cs", "4g", 0.2251, 0, 0], ["Cs", "4j", 0, 0.2383, 0.5], ["At", "2c", 0.5, 0, 0.5], ["Cl", "2d", 0, 0, 0.5], ["Cl", "4e", 0.25, 0.25, 0]], "relaxed_in": "r²SCAN+rVV10", "starting_structure": "a guess, made by putting other elements into another crystal's structure, with its cell estimated from like compounds, by learned potentials and a fit to DFT's volumes"}, "values": {"band_gap_eV": 4.7, "gap_type": "direct", "valence_top_at": "Γ", "conduction_bottom_at": "Γ", "least_direct_gap_eV": 4.7, "band_gap_with_spin_orbit_eV": 3.99, "least_direct_gap_with_spin_orbit_eV": 3.99}, "ground_state": {"method": "r²SCAN+rVV10", "program": "dft", "energy_above_hull_meV_per_atom": 67, "band_gap_eV": 4.14, "band_gap_with_spin_orbit_eV": 3.49, "magnetic_order": "none"}, "run_times": {"this_property": ["HSE06 single point with band energies (8 atoms, 16 k-points, bands at 1 k-point): 13 s on 16 vCPUs (Intel Xeon).", "HSE06 single point (8 atoms, 12 k-points): 9 s on 16 vCPUs (Intel Xeon).", "HSE06+SOC single point (8 atoms, 12 k-points): 4.8 min on 16 vCPUs (AMD EPYC).", "Together these used 83 vCPU-minutes."]}}